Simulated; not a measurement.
{"formula": "InNpI6", "space_group": "C2", "property": "electric field gradients and quadrupole couplings", "method": {"name": "r²SCAN+rVV10", "program": "dft", "known_error": "In our tests on 74 crystals, none a known magnet or with a U, 83 quadrupole couplings lay typically 10% from the measured ones, but small ones can be far off, and in four salts with nearly degenerate d orbitals Fe's Mössbauer splittings were mostly 1.6 to 3 times too large."}, "notes": ["The gradients are for atoms at rest. Vzz is the tensor's principal value of largest size. A coupling is the size of eQVzz/h, for the isotope's tabulated quadrupole moment Q (Stone, IAEA, INDC(NDS)-0833, 2021). A site's number counts its element's sites in the structure's order.", "Spin–orbit coupling is left out, which can move the gradients at and beside In, Np and I. In our tests it moved some heavy elements' by next to nothing, and Bi's in Bi₂Se₃ by over half.", "The remaining notes are on the crystal's structure and ground state.", "A partly filled 5f shell has several states in r²SCAN, and a calculation can end in one that is up to 0.1 eV per atom above the lowest, with another gap and another ranking of the magnetic orders.", "The ground state's moments on neptunium are the spins alone, without the orbital moments that spin–orbit coupling brings. The real moments on neptunium, and their order, may be quite different, or they may vanish.", "r²SCAN puts the filled 5f levels of neptunium too high and the empty ones too low, so the real gap may be much wider than r²SCAN's, as it was by 1.5 to 2 eV in our tests of three dioxides.", "With spin–orbit coupling a gap in r²SCAN+rVV10 is usually too narrow, so it needn't be nearer the real one than the gap without.", "r²SCAN+rVV10 can choose the wrong magnetic order, or give one to a crystal that really has none."], "caution": "The crystal's structure or ground state is in some doubt; see the notes after the results.", "structure": {"cell": {"a": 7.48, "b": 13.081, "c": 7.348, "beta": 109.66}, "sites": [["In", "2a", 0, 0, 0], ["Np", "2a", 0, 0.3325, 0], ["I", "4c", 0.2402, 0.1576, 0.254], ["I", "4c", 0.2378, 1.0025, 0.7546], ["I", "4c", 0.2392, 0.842, 0.253]], "relaxed_in": "r²SCAN+rVV10", "starting_structure": "a calculated one from the Open Quantum Materials Database"}, "values": {"sites": {"In": {"Vzz_1e21_V_per_m2": -1.29, "asymmetry": 0.73, "isotope": "115In", "quadrupole_coupling_size_MHz": 24.1, "highest_NQR_line_MHz": 3.83}, "Np": {"Vzz_1e21_V_per_m2": null}, "I1": {"Vzz_1e21_V_per_m2": 32.6, "asymmetry": 0.69, "Vzz_axis": "towards a neighbouring In", "isotope": "127I", "quadrupole_coupling_size_MHz": 542, "highest_NQR_line_MHz": 151}, "I2": {"Vzz_1e21_V_per_m2": 34.3, "asymmetry": 0.62, "Vzz_axis": "towards a neighbouring In", "isotope": "127I", "quadrupole_coupling_size_MHz": 571, "highest_NQR_line_MHz": 161}, "I3": {"Vzz_1e21_V_per_m2": 32.7, "asymmetry": 0.67, "Vzz_axis": "towards a neighbouring In", "isotope": "127I", "quadrupole_coupling_size_MHz": 545, "highest_NQR_line_MHz": 152}}}, "ground_state": {"method": "r²SCAN+rVV10", "program": "dft", "energy_above_hull_meV_per_atom": 25, "magnetic_order": "antiferromagnetic"}, "notes_on_the_results": {"notes": ["In 10²¹ V/m², Vzz comes out as −8.39 (asymmetry 0.51) at Np. That isn't given as a value, since the f shell may be partly filled, and this calculation can't be relied on for which of its orbitals are filled.", "By Löwdin's projections, I1's p orbital along the axis of Vzz holds 1.60 electrons, and the two across it 1.81 each on average; I2's p orbital along the axis of Vzz holds 1.58 electrons, and the two across it 1.81 each on average; I3's p orbital along the axis of Vzz holds 1.60 electrons, and the two across it 1.82 each on average. These counts move charge from anions to cations, so they compare only between sites with like neighbours, and to about 0.03 electron. In our tests such counts followed large changes of a gradient, but not always those of about 10%.", "The gradients are those of the magnetic state, whose order, uneven filling of the orbitals or slight distortion can give a site a gradient or an asymmetry that the structure's symmetry forbids. Where it makes a site's atoms differ, the largest is given. Vzz runs from +31.4 to +32.6 at I1. An NQR line leaves out the hyperfine field of that order, which would split it.", "The remaining notes are on the crystal's structure and ground state.", "In its magnetic order, a distortion strains the crystal by up to 0.7% and shifts atoms by up to 0.03 Å, which is averaged out in the structure that is given."]}, "run_times": {"this_property": ["r²SCAN+rVV10 single point with electric field gradients (16 atoms, 96 k-points, spin-polarised): 3.3 min on 16 vCPUs (AMD EPYC).", "r²SCAN+rVV10 single point (16 atoms, 96 k-points, spin-polarised): 11 min on 16 vCPUs (Intel Xeon).", "Together these used 3.8 vCPU-hours."]}}